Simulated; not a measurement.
{"formula": "LaMgAg2Al2", "space_group": "P-3m1", "property": "plasma frequency and Fermi velocity", "method": {"name": "r²SCAN", "program": "The DFT code and BoltzTraP2 26.3.1", "known_error": "In our tests on 28 metals, its plasma frequencies missed the measured ones by 13% in the median and were mostly too high, most of all in the magnets Fe and FeSn, at 1.7 and 2.6 times the measured."}, "notes": ["BoltzTraP2 interpolated the bands from 202 irreducible k-points. The sums over the Fermi surface are at 300 K, without spin–orbit coupling. The plasma frequency is Drude's, unscreened. All electrons are taken to have one mean free path λ, which isn't calculated. Correlations that make electrons heavier are left out."], "structure": {"cell": {"a": 4.507, "c": 7.361}, "sites": [["La", "1a", 0, 0, 0], ["Mg", "1b", 0, 0, 0.5], ["Ag", "2d", "1/3", "2/3", 0.3181], ["Al", "2d", "1/3", "2/3", 0.71]], "relaxed_in": "r²SCAN", "starting_structure": "a calculated one from the Alexandria database"}, "values": {"plasma_frequency_eV": 4.59, "rms_fermi_velocity_1e5_m_per_s": 5.43, "resistivity_times_mean_free_path_1e-16_ohm_m2": 13.7, "lowest_plasma_frequency_eV": 3.56, "highest_plasma_frequency_eV": 5.02, "resistivity_times_mean_free_path_along_best_axis_1e-16_ohm_m2": 12.0, "resistivity_times_mean_free_path_along_worst_axis_1e-16_ohm_m2": 19.2}, "ground_state": {"method": "r²SCAN", "program": "dft", "energy_above_hull_meV_per_atom": 69, "magnetic_order": "none"}, "notes_on_the_results": {"notes": ["The plasma frequency is 5.02 eV in the ab plane and 3.56 along c, with a root mean square of 4.59. On their own k-mesh, these sums have 0.59 states per eV and atom at the Fermi level.", "The resistivity times λ is 12.0 × 10⁻¹⁶ Ω m² in the ab plane and 19.2 along c, with a harmonic mean of 13.7."]}, "run_times": {"this_property": ["r²SCAN single point with band energies, 2 runs (6 atoms, 450 k-points): 9 s (bands at 80 k-points) and 12 s (bands at 202 k-points) on 4 vCPUs (AMD EPYC).", "r²SCAN single point with band energies (6 atoms, 450 k-points, bands at 320 k-points): 21 s on 16 vCPUs (AMD EPYC).", "BoltzTraP2, band interpolation and Boltzmann transport, 2 runs (6 atoms, 5 bands): 8 s (202 irreducible k-points) and 9 s (80 irreducible k-points) on 4 vCPUs.", "Together these used 8.1 vCPU-minutes."]}}